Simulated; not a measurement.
{"series": "A metal's adatom takes a ligand from the terrace and desorbs (the metal and its face: W on W(110); the element that it takes: Cl; its other ligands, which are O atoms: 1; the atoms of that element on the cell's terrace: 4)", "what_changes": "the atoms of that element that it already has", "about": "These values are gathered from the members' own records, and the series may have further members that aren't given here. A pair of members is compared in the methods that have both. The methods disagree on it if two put it in opposite orders, each by more than any stated margin, and it's otherwise too close to tell if one is within that margin. Signs are counted likewise. A percentage is null where the mean size is within the margin. Agreement between methods doesn't show that they're right.", "quantities": [{"quantity": "the barrier to the ligand's uptake, from the lowest earlier minimum, in eV", "methods_and_checks": ["Plane-wave PAW DFT on slabs in the DFT code, with no zero-point terms. A learned potential proposed the structures, r²SCAN+rVV10 converged them, and any other method is a single point on those. This sort of step hasn't been checked against measurements. In a related check of 14 measured bonds of H, O, Cl and I atoms to metals, r²SCAN+rVV10 overbound by a mean 12% (28% in the four with a halogen), where RPBE erred by 5%. RPBE has no dispersion term, so can put a state that dispersion binds, as it does a large adsorbed molecule, far too high. The methods' agreement is therefore also counted without it. Each member's path starts from just one arrangement. So a difference of several tenths of an eV, or as much as a barrier itself, may only reflect the side from which the ligand comes, or a missed path."], "members": [{"member": "0", "note": "Its own record lists a doubt. It counts from a form of the surface 0.19 eV below the prepared one. The barrier's saddle is that of the approach across the terrace, with the new bond's atoms still 4.1 Å apart. The new bond forms over another saddle than the barrier's, which r²SCAN+rVV10 puts at +0.13 eV from the surface before the step.", "r²SCAN+rVV10": 0.16, "rev-vdW-DF2": 0.11, "RPBE": 0.05}, {"member": "1", "note": "Its own record lists a doubt. Its path ends 0.28 eV above the lowest adsorbed product found.", "r²SCAN+rVV10": 1.13, "rev-vdW-DF2": 1.08, "RPBE": 0.86}, {"member": "2", "note": "Its own record lists a doubt. It counts from a form of the surface 0.11 eV below the prepared one. The barrier counts from before a move of 2.7 Å to the path's start, whose own saddle wasn't located. Its path ends 0.31 eV above the lowest adsorbed product found. ", "r²SCAN+rVV10": 0.78, "rev-vdW-DF2": 0.59, "RPBE": 0.7}, {"member": "3", "note": "Only a part of the step has a saddle. It counts from a form of the surface 0.59 eV below the prepared one."}], "agreement": {"margin": 0.03, "all methods but RPBE": {"on_each_member's_sign": {"agree": 3, "disagree": 0}, "on_each_pair's_order": {"agree": 3, "disagree": 0}}, "all methods": {"on_each_member's_sign": {"agree": 3, "disagree": 0}, "on_each_pair's_order": {"agree": 3, "disagree": 0}}, "rev-vdW-DF2 against r²SCAN+rVV10": {"on_each_member's_sign": {"agree": 3, "disagree": 0}, "on_each_pair's_order": {"agree": 3, "disagree": 0}, "mean_difference": -0.0967, "mean_absolute_difference_as_percent_of_the_mean_size": 14.0, "mean_absolute_difference_in_changes_between_members_as_percent_of_their_mean_size": 14.4}, "RPBE against r²SCAN+rVV10": {"on_each_member's_sign": {"agree": 3, "disagree": 0}, "on_each_pair's_order": {"agree": 3, "disagree": 0}, "mean_difference": -0.153, "mean_absolute_difference_as_percent_of_the_mean_size": 22.2, "mean_absolute_difference_in_changes_between_members_as_percent_of_their_mean_size": 19.6}}}, {"quantity": "the reaction energy of the ligand's uptake, to the lowest adsorbed product found, in eV", "methods_and_checks": ["Plane-wave PAW DFT on slabs in the DFT code, with no zero-point terms. A learned potential proposed the structures, r²SCAN+rVV10 converged them, and any other method is a single point on those. This sort of step hasn't been checked against measurements. In a related check of 14 measured bonds of H, O, Cl and I atoms to metals, r²SCAN+rVV10 overbound by a mean 12% (28% in the four with a halogen), where RPBE erred by 5%. RPBE has no dispersion term, so can put a state that dispersion binds, as it does a large adsorbed molecule, far too high. The methods' agreement is therefore also counted without it."], "members": [{"member": "0", "note": "Its own record lists a doubt. It counts from a form of the surface 0.19 eV below the prepared one.", "r²SCAN+rVV10": -0.66, "rev-vdW-DF2": -0.62, "RPBE": -0.81}, {"member": "1", "note": "Its own record lists a doubt.", "r²SCAN+rVV10": 0.82, "rev-vdW-DF2": 0.76, "RPBE": 0.52}, {"member": "2", "note": "Its own record lists a doubt. It counts from a form of the surface 0.11 eV below the prepared one.", "r²SCAN+rVV10": 0.46, "rev-vdW-DF2": 0.29, "RPBE": 0.16}, {"member": "3", "note": "Its own record lists a doubt. It counts from a form of the surface 0.59 eV below the prepared one.", "r²SCAN+rVV10": 1.41, "rev-vdW-DF2": 1.3, "RPBE": 1.2}], "agreement": {"margin": 0.03, "all methods but RPBE": {"on_each_member's_sign": {"agree": 4, "disagree": 0}, "on_each_pair's_order": {"agree": 6, "disagree": 0}}, "all methods": {"on_each_member's_sign": {"agree": 4, "disagree": 0}, "on_each_pair's_order": {"agree": 6, "disagree": 0}}, "rev-vdW-DF2 against r²SCAN+rVV10": {"on_each_member's_sign": {"agree": 4, "disagree": 0}, "on_each_pair's_order": {"agree": 6, "disagree": 0}, "mean_difference": -0.075, "mean_absolute_difference_as_percent_of_the_mean_size": 11.3, "mean_absolute_difference_in_changes_between_members_as_percent_of_their_mean_size": 10.4}, "RPBE against r²SCAN+rVV10": {"on_each_member's_sign": {"agree": 4, "disagree": 0}, "on_each_pair's_order": {"agree": 6, "disagree": 0}, "mean_difference": -0.24, "mean_absolute_difference_as_percent_of_the_mean_size": 28.7, "mean_absolute_difference_in_changes_between_members_as_percent_of_their_mean_size": 8.2}}}, {"quantity": "the desorption energy of the lowest adsorbed product found, in eV", "methods_and_checks": ["Plane-wave PAW DFT on slabs in the DFT code, with no zero-point terms. A learned potential proposed the structures, r²SCAN+rVV10 converged them, and any other method is a single point on those. This sort of step hasn't been checked against measurements. In a related check of 14 measured bonds of H, O, Cl and I atoms to metals, r²SCAN+rVV10 overbound by a mean 12% (28% in the four with a halogen), where RPBE erred by 5%. RPBE has no dispersion term, so can put a state that dispersion binds, as it does a large adsorbed molecule, far too high. The methods' agreement is therefore also counted without it."], "members": [{"member": "0", "note": "Its own record lists a doubt.", "r²SCAN+rVV10": 6.74, "rev-vdW-DF2": 6.64, "RPBE": 5.23}, {"member": "1", "note": "Its own record lists a doubt.", "r²SCAN+rVV10": 5.52, "rev-vdW-DF2": 5.29, "RPBE": 3.7}, {"member": "2", "note": "Its own record lists a doubt.", "r²SCAN+rVV10": 5.49, "rev-vdW-DF2": 5.16, "RPBE": 3.38}, {"member": "3", "note": "Its own record lists a doubt.", "r²SCAN+rVV10": 5.13, "rev-vdW-DF2": 4.6, "RPBE": 2.51}], "agreement": {"margin": 0.03, "all methods but RPBE": {"on_each_member's_sign": {"agree": 4, "disagree": 0}, "on_each_pair's_order": {"agree": 5, "disagree": 0, "too_close_to_tell": 1}}, "all methods": {"on_each_member's_sign": {"agree": 4, "disagree": 0}, "on_each_pair's_order": {"agree": 5, "disagree": 0, "too_close_to_tell": 1}}, "rev-vdW-DF2 against r²SCAN+rVV10": {"on_each_member's_sign": {"agree": 4, "disagree": 0}, "on_each_pair's_order": {"agree": 5, "disagree": 0, "too_close_to_tell": 1}, "mean_difference": -0.298, "mean_absolute_difference_as_percent_of_the_mean_size": 5.2, "mean_absolute_difference_in_changes_between_members_as_percent_of_their_mean_size": 28.6}, "RPBE against r²SCAN+rVV10": {"on_each_member's_sign": {"agree": 4, "disagree": 0}, "on_each_pair's_order": {"agree": 5, "disagree": 0, "too_close_to_tell": 1}, "mean_difference": -2.01, "mean_absolute_difference_as_percent_of_the_mean_size": 35.2, "mean_absolute_difference_in_changes_between_members_as_percent_of_their_mean_size": 74.5}}}, {"quantity": "the reaction energy, to the product in the gas, in eV", "methods_and_checks": ["Plane-wave PAW DFT on slabs in the DFT code, with no zero-point terms. A learned potential proposed the structures, r²SCAN+rVV10 converged them, and any other method is a single point on those. This sort of step hasn't been checked against measurements. In a related check of 14 measured bonds of H, O, Cl and I atoms to metals, r²SCAN+rVV10 overbound by a mean 12% (28% in the four with a halogen), where RPBE erred by 5%. RPBE has no dispersion term, so can put a state that dispersion binds, as it does a large adsorbed molecule, far too high. The methods' agreement is therefore also counted without it."], "members": [{"member": "0", "note": "Its own record lists a doubt. It counts from a form of the surface 0.19 eV below the prepared one.", "r²SCAN+rVV10": 6.08, "rev-vdW-DF2": 6.02, "RPBE": 4.42}, {"member": "1", "note": "Its own record lists a doubt.", "r²SCAN+rVV10": 6.34, "rev-vdW-DF2": 6.05, "RPBE": 4.22}, {"member": "2", "note": "Its own record lists a doubt. It counts from a form of the surface 0.11 eV below the prepared one.", "r²SCAN+rVV10": 5.96, "rev-vdW-DF2": 5.45, "RPBE": 3.54}, {"member": "3", "note": "Its own record lists a doubt. It counts from a form of the surface 0.59 eV below the prepared one.", "r²SCAN+rVV10": 6.54, "rev-vdW-DF2": 5.9, "RPBE": 3.71}], "agreement": {"margin": 0.03, "all methods but RPBE": {"on_each_member's_sign": {"agree": 4, "disagree": 0}, "on_each_pair's_order": {"agree": 3, "disagree": 2, "too_close_to_tell": 1}}, "all methods": {"on_each_member's_sign": {"agree": 4, "disagree": 0}, "on_each_pair's_order": {"agree": 3, "disagree": 3}}, "rev-vdW-DF2 against r²SCAN+rVV10": {"on_each_member's_sign": {"agree": 4, "disagree": 0}, "on_each_pair's_order": {"agree": 3, "disagree": 2, "too_close_to_tell": 1}, "mean_difference": -0.375, "mean_absolute_difference_as_percent_of_the_mean_size": 6.0, "mean_absolute_difference_in_changes_between_members_as_percent_of_their_mean_size": 98.0}, "RPBE against r²SCAN+rVV10": {"on_each_member's_sign": {"agree": 4, "disagree": 0}, "on_each_pair's_order": {"agree": 3, "disagree": 3}, "mean_difference": -2.26, "mean_absolute_difference_as_percent_of_the_mean_size": 36.2, "mean_absolute_difference_in_changes_between_members_as_percent_of_their_mean_size": 190.5}}}]}